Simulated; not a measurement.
{"formula": "Rb4TlF5", "space_group": "I4", "property": "Bader charges", "method": {"name": "r²SCAN, with Bader's analysis of the density", "program": "our DFT code", "known_error": "In our tests on over 100 crystals, our DFT code's and VASP's mean charges of an element differed by 0.01 e in the median, and by about 0.3 e at most, in perchlorates, where our DFT code's match a calculation with all the electrons."}, "notes": ["A Bader charge is not an oxidation state: in a salt it's usually smaller, and in an alloy it also counts how the atoms share the space.", "Our own script averages the atoms' charges, and gives any maximum of the density on a bond between two like atoms of a non-metal or metalloid to those atoms.", "The values leave out spin–orbit coupling.", "The remaining notes are on the crystal's structure and ground state.", "Without spin–orbit coupling, the gap in r²SCAN of a halide of Tl or Pb is typically about 10% too narrow.", "With spin–orbit coupling a gap in r²SCAN is usually too narrow, so it needn't be nearer the real one than the gap without."], "structure": {"cell": {"a": 8.848, "c": 5.681}, "sites": [["Rb", "8c", 0.1006, 0.2983, 0], ["Tl", "2a", 0, 0, 0.5158], ["F", "2a", 0, 0, 0.0904], ["F", "8c", 0.0983, 0.2992, 0.497]], "relaxed_in": "r²SCAN", "starting_structure": "a calculated one from the Open Quantum Materials Database"}, "values": {"mean_charges_e": {"Rb": 0.88, "Tl": 0.8, "F": -0.87}, "mean_basin_volumes_Å3": {"Rb": 26.0, "Tl": 30.4, "F": 17.5}}, "ground_state": {"method": "r²SCAN", "program": "our DFT code", "energy_above_hull_meV_per_atom": 6, "magnetic_order": "none"}, "run_times": {"this_property": ["Our DFT code, r²SCAN single point with Bader charges (10 atoms, 180 k-points): 29 s on 4 vCPUs (Intel Xeon)."]}}